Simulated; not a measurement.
{"formula": "NaDySe2", "space_group": "R-3m", "property": "point defect", "of": {"defect": "As on Se's site"}, "method": {"name": "HSE06 supercell at one k-point, with the atoms held where r²SCAN+rVV10 left them after a search in PBEsol, and corrected for its size", "program": "VASP 6.6.1, with our DFT code for the band gap and the permittivities, and pydefect 0.10.1 for the correction", "known_error": "Only two deep acceptors' levels were checked, which were 0.06 and 0.13 eV deeper than measured; it binds localised holes less deeply than our study in r²SCAN, by up to 2 eV in the widest gaps."}, "notes": ["Charges from +3 to −1 were calculated, in a supercell of 48 atoms whose images lie 11.0 Å apart. There, at one mean-value k-point, away from Γ, VASP relaxed 19 defect structures with PBEsol, and then, with r²SCAN+rVV10, the best at each charge that the defect held. A relaxation stops, often at its first step in the second functional, once it is predicted to gain under 4 meV more in the first or 8 meV in the second, and that gain is counted. One that runs out of steps may have up to 50 meV left. The size correction (after Kumagai and Oba) uses a static permittivity of 8.8 to 15.2 by axis.", "Only the nearest neighbours are listed, so longer bonds may be left out.", "The remaining notes are on the crystal's structure and ground state.", "Dy is calculated as trivalent, with its 4f electrons held in the core, so their moment and levels are left out. Its PAW file is pslibrary's, regenerated with an added f projector that was set by agreement with VASP.", "The gap in r²SCAN+rVV10 is usually too narrow, but the 4f levels that are left out, above all Pr's and Tb's, can really lie inside a wide gap, and make the real one narrower still."], "caution": "Some of these results are doubtful; see the notes after them.", "structure": {"cell": {"a": 4.103, "c": 20.584}, "sites": [["Na", "3a", 0, 0, 0], ["Dy", "3b", 0, 0, 0.5], ["Se", "6c", 0, 0, 0.2442]], "relaxed_in": "r²SCAN+rVV10", "starting_structure": "a calculated one from the Materials Project"}, "values": {"host_band_gap_eV": 2.62, "stable_charges": [0, -1], "further_charges_may_be_stable": true, "transition_levels": [{"charges": "0/-1", "above_valence_band_eV": 0.88, "below_conduction_band_eV": 1.74}]}, "ground_state": {"method": "r²SCAN+rVV10", "program": "our DFT code", "energy_above_hull_meV_per_atom": 0, "magnetic_order_without_4f_moments": "none"}, "notes_on_the_results": {"notes": ["VASP then ran HSE06 on three of the defect's structures and on the perfect cell, with the atoms held. Those are the states that were stable in r²SCAN or might become so, and the hybrid hasn't tested any other charge. The valence-band top is the perfect cell's highest level, moved by r²SCAN's step from its k-point to the true top, and the gap of 2.6 eV is HSE06's by our DFT code. The 4f electrons of Dy are held in the core, so any band edge, level or trapping that they would bring is left out.", "As the Fermi level rises through the gap, the defect's charge goes from 0 to −1. (0/−1) lies 0.88 eV above the valence-band top and 1.74 eV below the conduction-band bottom. No positive state was found to be stable in the gap (but no starting structure put a second hole into the first one's distortion).", "Counting from the valence-band top, the study from r²SCAN+rVV10's energies, in the same gap, has (0/−1) at 1.03 eV. That study's energy at a charge of 0 isn't plain r²SCAN's, whose self-interaction tends to spread a carrier. The trapped hole's energy is taken from its orbital, as calculated in the same structure without that carrier.", "At a charge of −1, it has 3 Dy at 2.78 Å and 3 Na at 2.93 Å, where Se had 3 Dy at 2.86 Å and 3 Na at 3.00 Å. At a charge of 0, with one unpaired electron and 57% of the atoms' spin on one As, it has 3 Dy at 2.87 Å and 3 Na at 3.00 to 3.04 Å, where Se had 3 Dy at 2.86 Å and 3 Na at 3.00 Å.", "With self-interaction taken out, the study in r²SCAN traps a hole 1.03 eV from the valence-band top, at a charge of 0. Methods can differ by half an eV or more on such a carrier, even on one structure.", "HSE06 often makes so wide a gap too narrow, by a few tenths of an eV or, in the widest, by over 2 eV, so levels may lie further from one edge or both than is given, and one just inside the true gap may be missed."]}, "run_times": {"this_property": ["Our DFT code, r²SCAN single point, 2 runs (4 atoms): 6 s (108 k-points) and 8 s (400 k-points) on 4 vCPUs (AMD EPYC).", "Our DFT code, r²SCAN single point with band energies, 3 runs (4 atoms): from 6 s (108 k-points, bands at 8 k-points) to 7 s (196 k-points, bands at 4 k-points) on 4 vCPUs (AMD EPYC), summing to 20 s.", "Our DFT code, HSE06 single point (4 atoms, 108 k-points): 13 s on 16 vCPUs (AMD EPYC).", "Our DFT code, r²SCAN DFPT Γ-point phonons, permittivity and Born charges with their ground state (4 atoms, 108 k-points, 864-point k-mesh for the field's response in a reduced basis, 1,176-point k-mesh for the sum of the electric susceptibility): 4.5 min on 4 vCPUs (AMD EPYC).", "pydefect, finite-size charge corrections, 29 runs: 2 to 4 s each on 4 vCPUs, summing to 83 s.", "Its runs, timed or not, include those on the perfect crystal, and the semilocal search for the defect's structures."]}}